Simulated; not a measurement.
{"formula": "Ag3Sn", "space_group": "Imm2", "property": "electron–phonon coupling and superconductivity", "method": {"name": "Harmonic phonons and their coupling to the electrons by linear response in PBEsol, with spin–orbit coupling, and then the isotropic Eliashberg equations, with an assumed μ* of 0.13, the conventional value (arXiv:cond-mat/9604124), which we take at the phonons' root mean square energy", "program": "dft", "known_error": "In our tests on 11 heavy superconductors it gave 0.4 to 3.4 times the measured transition temperatures, and typically 0.8 times."}, "notes": ["The mesh of phonons stands for a supercell 11 Å wide. The electrons' smearing of 0.4 eV, with which the phonons were calculated, can hide a weak charge-density wave. For the sums over the Fermi surface, the phonons and their coupling were interpolated onto a much denser mesh.", "With an eighth of the points on the mesh for the Fermi surface, λ comes out within 1%. The full mesh's density of states is within 3% of the converged one. The phonons' own mesh wasn't refined. At q = (0, 0.5, 0.5) and q = (0.5, 0.5, 0) in the reciprocal axes of the cell that is given, where a distortion would double the primitive cell, the phonons are merely interpolated, so an instability there could be missed.", "A transition temperature of zero means that none was found down to 0.1 K.", "It's in PBEsol since we don't run r²SCAN's linear response with spin–orbit coupling.", "The remaining notes are on the crystal's structure and ground state.", "r²SCAN puts grey tin, the reference for Sn, about 0.1 eV per atom too far below white tin, the metal (against the real difference in Mehl et al., arXiv:2010.07168). So a metal's formation energy can be about 0.1 eV too high for each Sn atom, as our fit to measured intermetallics also finds, with a wide scatter. That changes its energy above the hull only where elemental Sn is a competing phase."], "caution": "Some of these results are doubtful; see the notes after them.", "structure": {"cell": {"a": 3.149, "b": 9.442, "c": 5.113}, "sites": [["Ag", "2a", 0, 0, 0], ["Ag", "4d", 0, 0.2545, 0.3347], ["Sn", "2b", 0, 0.5, 0.9918]], "relaxed_in": "r²SCAN", "starting_structure": "a calculated one from the Alexandria database"}, "values": {"electron_phonon_coupling_lambda": 0.33, "lambda_by_the_element_that_moves": {"Ag": 0.24, "Sn": 0.08}, "three_lowest_branches_share_of_lambda_percent": 43, "most_strongly_coupled_share_of_the_zone_that_gives_half_of_lambda_percent": 43, "superconducting_temperature_K": 0.0, "superconducting_temperature_at_other_mu_star_K": {"0.10": 0, "0.16": 0}, "superconducting_temperature_anisotropic_K": 0.0, "sommerfeld_coefficient_with_phonon_enhancement_mJ_per_K2_per_mol_of_formula_units": 3.4, "states_of_both_spins_at_fermi_level_per_eV_per_atom": 0.27, "plasma_energy_eV": 7.2, "root_mean_square_fermi_speed_1e6_m_per_s": 1.15, "coupling_weighted_logarithmic_mean_phonon_energy_meV": 9.0, "coupling_weighted_root_mean_square_phonon_energy_meV": 11, "lambda_times_mean_square_phonon_energy_meV2": 40, "phonon_energy_below_which_half_of_lambda_lies_meV": 9.0, "highest_phonon_energy_meV": 21}, "measured": ["Measured on Ag3Sn (Pmmn): superconducting temperature 1.36 K."], "ground_state": {"method": "r²SCAN", "program": "dft", "energy_above_hull_meV_per_atom": 61, "magnetic_order": "none"}, "notes_on_the_results": {"notes": ["The values aren't for the structure given, but for the one to which it relaxes again in PBEsol without spin–orbit coupling, where its volume is 3.6% smaller.", "The remaining notes are on the crystal's structure and ground state.", "Another structure of this formula, one built by analogy in space group Cmcm, lies 43 meV per atom below the crystal.", "Another structure of this formula, a measured one (COD 9011118) in space group Pmmn, lies 41 meV per atom below the crystal."]}, "run_times": {"this_property": ["PBEsol single point (4 atoms, 128 k-points): 7 s on 4 vCPUs (Intel Xeon).", "PBEsol relaxation (4 atoms, 480 k-points, 5 steps): 18 s on 4 vCPUs (Intel Xeon).", "PBEsol relaxation (4 atoms, 3,000 k-points, 6 steps): 12 s on 16 vCPUs (AMD EPYC).", "PBEsol+SOC DFPT electron–phonon coupling with its ground state, Boltzmann resistivity and Eliashberg equations (4 atoms, 432 k-points, 16-point q-mesh, 8,192-point fine k- and q-mesh): 67 min on 60 vCPUs (AMD EPYC).", "Together these used 67 vCPU-hours."]}}